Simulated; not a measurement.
{"formula": "K3Sc3NpTe8", "space_group": "R-3m", "property": "Mössbauer parameters", "of": {"nucleus": "237Np"}, "method": {"name": "r²SCAN+rVV10", "program": "dft", "known_error": "In our tests its isomer shifts missed 6 measured ones by 6 mm/s on average, of a range of 92."}, "notes": ["The parameters are for atoms at rest. They are calculated with harder PAW data than usual. Velocities are for the γ ray of 59.54 keV. The coupling is eQVzz, for the ground level's tabulated quadrupole moment Q of +3886 mb (Stone, IAEA, INDC(NDS)-0833, 2021).", "The isomer shift is against NpAl₂, from the density at the nucleus by a straight line that is fitted to the measured shifts of 6 sites. So few sites, of which only one is in a metal, make the known error itself unsure. The one of Np(VI) was missed by 16 mm/s when it was left out of the fit. We haven't compared this nucleus's calculated couplings with measured ones.", "Spin–orbit coupling is left out, which can move the gradients at and beside Np and Te. In our tests it moved some heavy elements' by next to nothing, and Bi's in Bi₂Se₃ by over half.", "The gradients are those of the magnetic state, whose order, uneven filling of the orbitals or slight distortion can give a site a gradient or an asymmetry that the structure's symmetry forbids.", "The remaining notes are on the crystal's structure and ground state.", "A partly filled 5f shell has several states in r²SCAN, and a calculation can end in one that is up to 0.1 eV per atom above the lowest, with another gap and another ranking of the magnetic orders.", "The ground state's moments on neptunium are the spins alone, without the orbital moments that spin–orbit coupling brings. The real moments on neptunium, and their order, may be quite different, or they may vanish.", "With moments on an open 5f shell, the gap in r²SCAN+rVV10 was typically one to two thirds of HSE06's in our tests, both without spin–orbit coupling, which may narrow them.", "With spin–orbit coupling a gap in r²SCAN+rVV10 is usually too narrow, so it needn't be nearer the real one than the gap without.", "r²SCAN+rVV10 can choose the wrong magnetic order, or give one to a crystal that really has none."], "caution": "The crystal's structure or ground state is in some doubt; see the notes after the results.", "values": {"sites": {"Np": {"isomer_shift_mm_per_s": 3, "quadrupole_coupling_mm_per_s": null}}}, "structure": {"cell": {"a": 8.536, "c": 24.437}, "sites": [["K", "9d", 0.5, 0, 0.5], ["Sc", "9e", 0.5, 0, 0], ["Np", "3a", 0, 0, 0], ["Te", "6c", 0, 0, 0.2667], ["Te", "18h", 0.1603, 0.8397, 0.5981]], "relaxed_in": "r²SCAN+rVV10", "starting_structure": "a calculated one from the Alexandria database"}, "ground_state": {"method": "r²SCAN+rVV10", "program": "dft", "energy_above_hull_meV_per_atom": 29, "magnetic_order": "ferromagnetic", "kind_of_order_is_decided_in_this_method": false}, "notes_on_the_results": {"notes": ["At Np the calculation gives a quadrupole coupling eQVzz of +9.57 mm/s, from Vzz = +4.89 along c and η = 0, with Vzz in 10²¹ V/m².", "No quadrupole coupling is given as a value, since the f shell may be partly filled, and this calculation can't be relied on for which of its orbitals are filled.", "No hyperfine field is given, since at Np it usually comes mostly from the 5f electrons' orbital moment, which needs spin–orbit coupling.", "The remaining notes are on the crystal's structure and ground state.", "The magnetic order is undecided, since the states that were compared may fill their orbitals differently."]}, "run_times": {"this_property": ["r²SCAN+rVV10 single point with electric field gradients (15 atoms, 108 k-points, spin-polarised, 800 eV cutoff): 3.0 min on 16 vCPUs (Intel Xeon)."]}}